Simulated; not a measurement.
{"formula": "La6SeBr8", "space_group": "R-3", "property": "electric field gradients and quadrupole couplings", "method": {"name": "r²SCAN+rVV10", "program": "dft", "known_error": "In our tests on 74 crystals, 83 quadrupole couplings of various elements lay typically 10% from the measured ones, and within 25% four times in five, though small ones can be far off."}, "notes": ["The gradients are for atoms at rest. Vzz is the tensor's principal value of largest size. A coupling is the size of eQVzz/h, for the isotope's tabulated quadrupole moment Q (Stone, IAEA, INDC(NDS)-0833, 2021). A site's number counts its element's sites in the structure's order."], "caution": "Some of these results are doubtful; see the notes after them.", "structure": {"cell": {"a": 7.39, "c": 30.052}, "sites": [["La", "18f", 0, 0.3259, 0.0558], ["Se", "3a", 0, 0, 0], ["Br", "6c", 0, 0, 0.3333], ["Br", "18f", 0.0001, 0.3355, 0.8832]], "relaxed_in": "r²SCAN+rVV10", "starting_structure": "a calculated one from the Alexandria database"}, "values": {"sites": {"La": {"Vzz_1e21_V_per_m2": -5.02, "asymmetry": 0.2, "isotope": "139La", "quadrupole_coupling_size_MHz": 25.0, "highest_NQR_line_MHz": 5.34}, "Se": {"Vzz_1e21_V_per_m2": 1.27, "asymmetry": 0.0}, "Br1": {"Vzz_1e21_V_per_m2": 2.2, "asymmetry": 0.0, "Vzz_axis": "along c", "isotope": "79Br", "quadrupole_coupling_size_MHz": 16.4, "highest_NQR_line_MHz": 8.21}, "Br2": {"Vzz_1e21_V_per_m2": -0.79, "asymmetry": 0.03, "Vzz_axis": "at 60° to its shortest bond (to La)", "isotope": "79Br", "quadrupole_coupling_size_MHz": 5.93, "highest_NQR_line_MHz": 2.97}}}, "ground_state": {"method": "r²SCAN+rVV10", "program": "dft", "energy_above_hull_meV_per_atom": 53, "magnetic_order": "none"}, "notes_on_the_results": {"notes": ["At Br2, a coarser mesh of k-points changes the gradient by 7%.", "By Löwdin's projections, Br1's p orbital along the axis of Vzz holds 1.70 electrons, and the two across it 1.70 each on average; Br2's p orbital along the axis of Vzz holds 1.79 electrons, and the two across it 1.78 each on average. These counts move charge from anions to cations, so they compare only between sites with like neighbours, and to about 0.03 electron. In our tests an imbalance of under 0.2 electron followed the gradient poorly.", "At La and Se, a coarser mesh of k-points may change the gradient by up to a quarter, or by 0.04 × 10²¹ V/m² where it is small."]}, "run_times": {"this_property": ["r²SCAN+rVV10 single point with electric field gradients, 2 runs (15 atoms): 17 s (500 k-points) and 27 s (196 k-points) on 16 vCPUs.", "r²SCAN+rVV10 single point (15 atoms, 196 k-points): 27 s on 16 vCPUs (Intel Xeon).", "Together these used 19 vCPU-minutes."]}}